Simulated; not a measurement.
{"formula": "Sc2MoB6", "space_group": "P6/mmm", "property": "optical response and colour of a metal", "method": {"name": "r²SCAN", "program": "dft", "known_error": "In our tests on 21 metals, its reflectance near 633 nm missed the measured one by 4 percentage points in the median, but by 19 to 28 in copper, TiN and AuAl₂, and in an earlier test by 38 in VN."}, "notes": ["The spectrum is that of independent particles, without local fields or spin–orbit coupling. The free electrons' damping isn't calculated, but taken as 0.1 eV. The transitions between bands are smeared by 0.1 eV, and their lifetimes, which would smooth peaks and dips, are left out.", "A reflectance is a flat surface's at normal incidence, and the colour is that of its mirror reflection in daylight. They and ε are means over polarisations. The film is free-standing and has that mean ε, and the sunlight is AM1.5G. The sphere is far smaller than the wavelength, and a value for a range is a mean over photon energy.", "The lowest plasmon is taken as the first energy at which ε₁ rises through zero with an ε₂ under 2, or under 5 if that zero is sharp. The strongest peak of energy loss can lie far higher. Over 8 eV ε₁ often grazes zero, so the plasmon can be many eV wide, and another zero could have counted. Its energy hasn't been tested against measurement."], "caution": "The crystal's structure or ground state is in some doubt; see the notes after the results.", "values": {"unscreened_plasma_energy_of_free_electrons_eV": 3.57, "least_unscreened_plasma_energy_over_polarisations_eV": 3.33, "polarisation_of_plasmon_and_onset": "none, as they are those of the mean ε", "lowest_plasmon_eV": 21.93, "interband_onset_eV": null, "reflectance_percent": {"450 nm": 49, "550 nm": 48, "633 nm": 52, "650 nm": 52}, "permittivity_at_633_nm": {"ε1": 1.4, "ε2": 20}, "interband_ε2": {"0.5 eV": 44, "0.75 eV": 38, "1 eV": 34, "1.25 eV": 29, "1.5 eV": 24, "2 eV": 19, "3 eV": 12, "5 eV": 9.5}, "colour_CIELAB": {"L*": 75, "a*": 3, "b*": 0, "C*": 3}, "sunlight_absorbed_by_an_opaque_piece_percent": 46, "daylight_through_a_10_nm_film_percent": 26, "width_of_hyperbolic_range_eV": 0.0, "absorption_of_a_small_sphere_in_water_um2_per_um3": {"400 to 700 nm": 15, "700 to 1350 nm": 5.2}, "mean_interband_ε2_from_800_to_2500_nm": 33}, "structure": {"cell": {"a": 5.34, "c": 3.401}, "sites": [["Sc", "2c", "1/3", "2/3", 0], ["Mo", "1a", 0, 0, 0], ["B", "6k", 0.3294, 0, 0.5]], "relaxed_in": "r²SCAN", "starting_structure": "a calculated one from the Alexandria database"}, "ground_state": {"method": "r²SCAN", "program": "dft", "energy_above_hull_meV_per_atom": 46, "magnetic_order": "none"}, "notes_on_the_results": {"notes": ["The free electrons' plasma energy is 3.57 eV (3.7 across c and 3.3 along c). The mean ε₁ first rises through zero at 0.67 eV, but with an ε₂ of 43 that is too damped to count as a plasmon. The lowest zero that is sharp, or has little loss, is the plasmon at 21.93 eV.", "Up to 8 eV, the mean ε₂ of the transitions between bands has a local peak of 13 at 4.5 eV. It is already over 1 at 0.3 eV, the lowest energy that is looked at, so no onset is given. A clear window, in which it stays under 1 just above the plasmon, is looked for only where the plasmon lies under 5 eV.", "At 633 nm, depending on the polarisation, it reflects 53% across c and 50% along c, a contrast of 4 points by the unrounded values.", "Between 0.5 and 5 eV, a small sphere of it in water absorbs with its most prominent peak at 3.32 eV, where its cross-section for each volume is 33 μm² per μm³ and ε is −0.90 + 8.1i for the polarisation that absorbs most. By 5 eV that cross-section has risen further, to 50. The sphere's plasmon needs ε₁ near −3.5 and a small ε₂.", "From 5.17 eV to 7.08 eV, ε₁ is negative for one polarisation and positive for another, and that is the widest of several such stretches. But to count as hyperbolic it has to be larger in size than ε₂ in both, and no such range is 0.05 eV wide. Within that stretch it comes nearest at 6.22 eV, where ε is 2.5 + 6.9i across c and −2.6 + 6.9i along c.", "The remaining notes are on the crystal's structure and ground state.", "The crystal lies 46 meV per atom above another structure of this formula, one from our own calculations in space group R-3m."]}, "run_times": {"this_property": ["r²SCAN single point with independent-particle optics (9 atoms, 832 k-points, 45 empty bands, k·p interpolation between the k-points): 3.6 min on 4 vCPUs (AMD EPYC)."]}}